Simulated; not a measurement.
{"formula": "Cs3Sr2Br5Cl2", "space_group": "I4/mmm", "property": "orbital make-up of the electronic states", "method": {"name": "r²SCAN+rVV10, with Löwdin's projections of the states", "program": "our DFT code", "known_error": "In our tests on 61 crystals, our DFT code and VASP agreed within 0.05 eV on a centre and 1 point on a share nine times in ten, but another choice of orbitals often changes a share by 10 to 60% of itself, and typically moves a centre by 0.1 eV, or by 0.3 for an early metal's d and 0.7 for a metal's p."}, "notes": ["Our DFT code projects the states on free atoms' orbitals, made orthogonal by Löwdin's method, and our own script averages over energy, so counts and shares are approximate.", "A shell's centre is the mean energy of the middle 80% of its filled states, over all its element's atoms, and its marks are the means around their 10% and 90% points. Its count includes its share of the bonds, so a formally empty shell has one too.", "Energies are from the valence-band top, and states are counted down to −17 eV. A shell may have gaps between its marks, so its centre is a mean and needn't be a level. Weight in a distant band can pull a mark far out, and the centre too.", "The shares of the highest filled and the lowest empty state are means over any states that are degenerate with them. Those within 0.3 eV can differ, since a flatter band nearby can outweigh that state.", "The empty d shell of Sr is projected on for the shares, and not for the counts.", "The empty d shell of Cs isn't projected on, so the other atoms' shares take in part of that weight.", "The d shell of Sr is wide enough to take in part of the neighbours' states, so its weight in the filled states can be too high.", "These states are calculated without spin–orbit coupling, which would split Br 4p and Cs 5p.", "The remaining notes are on the crystal's structure and ground state.", "The gap of a halide in r²SCAN+rVV10 is typically 25 to 35% too narrow, by our tests."], "caution": "Some of these results are doubtful; see the notes after them.", "structure": {"cell": {"a": 5.896, "c": 28.762}, "sites": [["Cs", "2a", 0, 0, 0], ["Cs", "4e", 0, 0, 0.1827], ["Sr", "4e", 0, 0, 0.3958], ["Br", "2b", 0, 0, 0.5], ["Br", "8g", 0, 0.5, 0.0978], ["Cl", "4e", 0, 0, 0.2987]], "relaxed_in": "r²SCAN+rVV10", "starting_structure": "a calculated one from the Alexandria database"}, "values": {"filled_shells": {"Cs 5p": {"electrons_per_atom": 6.0, "centre_eV": -6.6, "lower_mark_eV": -6.7, "upper_mark_eV": -6.5}, "Br 4p": {"electrons_per_atom": 5.8, "centre_eV": -0.96, "lower_mark_eV": -1.7, "upper_mark_eV": -0.2}, "Cl 3p": {"electrons_per_atom": 5.8, "centre_eV": -0.73, "lower_mark_eV": -1.2, "upper_mark_eV": -0.4}}, "shares_within_0.3_eV_of_the_valence_band_top_percent": {"Br 4p": 91, "Cl 3p": 7, "Sr 4d": 1, "the rest": 1}, "shares_within_0.3_eV_of_the_conduction_band_bottom_percent": {"Br 4p": 1, "the rest": 98}, "shares_of_the_highest_filled_state_percent": {"Br 4p": 91, "Cl 3p": 9, "the rest": 1}, "shares_of_the_lowest_empty_state_percent": {"the rest": 100}}, "ground_state": {"method": "r²SCAN+rVV10", "program": "our DFT code", "energy_above_hull_meV_per_atom": 73, "magnetic_order": "none"}, "notes_on_the_results": {"notes": ["The highest energy at which Cs 5p holds most of the states is −6.51 eV, and the next band begins 4.15 eV above that.", "The rest of the states lies in shells that aren't named, such as most elements' outer s, or in no orbital, as between the atoms. At the conduction-band bottom it is so large that the named shells are a poor description. Most metals' empty p shells aren't projected on, so their neighbours' counts and shares take in part of that weight."]}, "run_times": {"this_property": ["Our DFT code, r²SCAN+rVV10 single point with density of states, 2 runs (12 atoms, 5×5×5 k-mesh, 10×10×10 k-mesh for the density of states): 30 to 32 s each on 16 vCPUs.", "Of these, the runs added for the analysis of the shells (methods run: r²SCAN+rVV10) used 8.5 vCPU-minutes.", "Of these, the runs added for the analysis of the band edges (methods run: r²SCAN+rVV10) used 8.0 vCPU-minutes.", "A calculation may also rest on runs that weren't added for it."]}}